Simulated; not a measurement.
{"formula": "Tl2PbTcCl8", "space_group": "P-1", "property": "magnetic ground state among collinear orders", "method": {"name": "r²SCAN+rVV10", "program": "dft", "known_error": "On insulators without a U in our tests, it told rightly whether a magnet has a net moment or is an antiferromagnet in 124 of 135, missed measured ordered moments by 0.4 μB on average, and gave an order to 9 of 22 that really have none. Its competing phases and elements may have used any of our builds. Put on one zero, their energies agreed within 0.13 meV per atom in nine of ten, but about one magnetic run in fifty ended in another state."}, "notes": ["The moments are spins alone, and a site's is that within a sphere whose radius is about 0.4 of its atom's shortest bond. That holds only a third to three quarters of a 4d or 5d ion's spin.", "A label such as Cl1 counts that element's sites, in the structure's order.", "The values with spin–orbit coupling rest on a further run, with no atom moved and the spins started along c. All the others leave it out.", "Without a U, the gap in r²SCAN+rVV10 of a compound with moments on an open d shell can be several times too narrow."], "caution": "Some of these results are doubtful; see the notes after them.", "values": {"magnetic_order": "antiferromagnetic", "kind_of_order_is_decided_in_this_method": true, "net_moment_μB_per_formula_unit": 0.0, "site_moments_μB": {"Tc": [1.97, -1.97], "Cl1": [0.08, -0.08], "Cl2": [0.03, -0.03], "Cl3": [0.03, -0.03]}, "with_spin_orbit": {"sizes_of_spin_moments_μB": {"Tc": 1.96}}, "without_it_on_the_same_k_points": {"sizes_of_spin_moments_μB": {"Tc": 1.97}}, "list_of_orders": [{"order": "the ground state's order (spins opposed in all of the Tc–Tc pairs at 6.41 Å, all at 6.70 Å and all at 8.23 Å)", "energy_meV_per_magnetic_atom": -11.9}, {"order": "spins opposed in none of the Tc–Tc pairs at 6.41 Å, all at 6.70 Å and all at 8.23 Å", "energy_meV_per_magnetic_atom": -10.2}, {"order": "spins opposed in all of the Tc–Tc pairs at 6.41 Å, none at 6.70 Å and all at 8.23 Å", "energy_meV_per_magnetic_atom": -9.4}, {"order": "spins opposed in none of the Tc–Tc pairs at 6.41 Å, none at 6.70 Å and all at 8.23 Å", "energy_meV_per_magnetic_atom": -6.6}, {"order": "parallel spins", "energy_meV_per_magnetic_atom": 0}]}, "structure": {"cell": {"a": 6.401, "b": 6.705, "c": 8.227, "alpha": 78.41, "beta": 75.88, "gamma": 87.32}, "sites": [["Tl", "2i", 0.4297, 0.4816, 0.2872], ["Pb", "1a", 0, 0, 0], ["Tc", "1b", 0, 0, 0.5], ["Cl", "2i", 0.1047, 0.6682, 0.593], ["Cl", "2i", 0.2411, 0.1227, 0.6377], ["Cl", "2i", 0.2745, 0.0353, 0.2415], ["Cl", "2i", 0.2347, 0.6383, 0.0024]], "relaxed_in": "r²SCAN+rVV10", "starting_structure": "a calculated one from the Alexandria database"}, "ground_state": {"method": "r²SCAN+rVV10", "program": "dft", "energy_above_hull_meV_per_atom": 103}, "notes_on_the_results": {"notes": ["By their coarse meshes of k-points, the list's energies can be several meV off.", "The crystal's relaxation moved far from the starting structure.", "Spins are opposed in all of the Tc–Tc pairs at 6.40 Å and in all at 6.71 Å. The spins form alternating (111) layers, 4.6 Å apart. With its spins parallel, the net moment is 3.00 μB per formula unit, which counts the spin outside the spheres too.", "This is the lowest state found from 13 collinear starts. The list's distances and energies, per Tc, are from rougher runs with fewer k-points, on the structure relaxed from parallel spins. With the two compared states relaxed and with the full k-points, this state lies 12.0 meV per Tc below parallel spins. The list leaves out further states, from −5.7 up."]}}